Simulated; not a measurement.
{"fragment": "SiCl3", "formula": "SiCl3", "covered_by": "Si*, 16 in the cell, or 15.3 a nm²", "face": "δ-Ni₂Si(100)", "about": "Part of a network of reactions for the thermal atomic layer deposition of Ni2Si on itself. The slab was cut from the crystal at rev-vdW-DF2's lattice (a = 5.016, b = 3.715, c = 7.040 Å), and is 6.9 Å thick, with its lowest 44% of atoms held and Ni outermost. In rev-vdW-DF2 it had the lowest surface energy, by only 1 to 3%, of 57 endings of 9 low-index faces that aren't polar, each in its smallest cell, at chemical potentials midway between those of the film's equilibria with its two neighbouring solids. In rev-vdW-DF2's tests of this slab with Cl, CO and an adatom, a finer k-mesh than the energies' moved an energy of adsorption by up to 0.007 eV (0.5%), a wider cell (where the site was the same) by 0.009 eV (0.7%), and more held layers by 0.07 eV (5.0%), where the percentages are of those energies' mean size. The film is taken to be this form of the crystal, though it may grow in another, or be amorphous.", "method": "Plane-wave PAW DFT in our DFT code. rev-vdW-DF2 made the structures and vibrations, from starts that learned potentials proposed, and r²SCAN+rVV10, optB88-vdW and RPBE are single points on those structures. optB88-vdW is close kin to rev-vdW-DF2, so their agreement shows little. RPBE has no dispersion, so it binds large fragments too weakly, to the slab and to each other. A star marks what is adsorbed. Energies are electronic, with no zero-point energy unless they say so. PET-MAD ran with D3 dispersion. The slab is Ni48Si24, with its lowest 32 atoms held, in a cell of 1.05 nm² by 25 Å, with a dipole correction. Its k-mesh is 2×2 shifted for structures and 3×3 for energies, which are extrapolated from a Gaussian smearing of 0.2 eV. Each energy had a search for lower electronic states. rev-vdW-DF2's also tested for a magnet, and the other methods have spin only where it found one. In a bond or a structure the slab's atoms are marked (s) and the layer's (l), and z is from the slab's highest atom under the layer alone. Atoms count as bonded within 1.22 times the sum of their covalent radii plus 0.1 Å, and hollows of different stacking aren't told apart. Wavenumbers are with the slab held still, so by the reduced mass the stretch of a bond to one of its atoms is too low, by up to about half where that atom is much the lighter. The layer is held still too, so the stretch of a heavy atom's bond to one of its light atoms can be several times too low. The layer serves as the surface. Its atoms stay near their places in the lowest arrangement found in which all touch the slab, and none of the slab's moves by over about 1.8 Å. Each energy is taken against that layer alone. Whatever the equation names is added to the whole layer. Whether such a layer would form, or last at a process's temperature, isn't tested here.", "the_layer_alone_in_rev-vdW-DF2": {"copies_by_their_bonds": {"Si to 3 Ni and 2 Si": 5, "Si to 1 Ni": 4, "Si to 2 Ni": 3, "Si to 2 Ni and 1 Si": 2, "Si to 3 Ni and 3 Si": 1, "Si to 3 Ni": 1}, "contacts_of_bonding_length_between_copies": {"Si–Si": 23}}, "known_errors": ["Against 9 binding energies of H, O and small molecules on Ru, Rh and Ir, derived from measurements, the mean absolute error was 0.33 eV (29% of the mean size) in rev-vdW-DF2, 0.49 (43%) in r²SCAN+rVV10, 0.33 (29%) in optB88-vdW and 0.29 (25%) in RPBE. In rev-vdW-DF2, all of them were too strong. RPBE's error is mostly that of NH₃ and two alkanes, which it binds too weakly or not at all. In rev-vdW-DF2, 7 differences between them of over 0.2 eV (0.61 on average) were 25% off, and 100% had the right sign. So rev-vdW-DF2 missed our pass mark (0.2 eV and 25%, with differences under 50% off and 85% right in sign). Trends between faces are barely tested. No measured case had a halogen, a precursor or a large ligand, or was on Mo or a compound.", "That check is of clean faces. Among spectators only two values were checked, water's binding among O on Ru and CO's barrier to burning among O on Rh (with 0.44 of a layer, against the measured 0.5), and the mean absolute error was 0.18 eV (20% of the mean size) in rev-vdW-DF2, 0.33 (37%) in r²SCAN+rVV10, 0.18 (21%) in optB88-vdW and 0.27 (30%) in RPBE. These are too few for a pass.", "A lower arrangement may exist. A fragment that is no step's reactant has seldom had such a start.", "Of 161 random states and tops on covered faces, a search twice as long from another seed found one lower by over 0.1 eV for 29 (18%), by 1.12 eV at most, and only a higher one for 25. It found one for 1 of the 2 that had none.", "In 14 random cases with no spin in the narrower cells, VASP's r²SCAN+rVV10 gave the saddles' heights over their two ends within 0.008 eV of this program's on average (1.0% of their mean size), and 0.04 eV at worst."], "search": "The learned potential PET-MAD relaxed 112 starts, and then 64 changes to the lowest. Another learned potential relaxed the lowest again, with more starts. DFT relaxed 4 of the proposed structures.", "reaction": "3 HCl(g) + SiH4(g) → SiCl3* + 3.5 H2(g)", "its_energy_eV": {"covered": {"rev-vdW-DF2": -3.23, "r²SCAN+rVV10": -3.28, "optB88-vdW": -3.4, "RPBE": -2.07, "range": "1.33 eV, 44% of their mean size (0.17 eV without RPBE)", "signs": "agree"}, "clean": {"rev-vdW-DF2": -3.96, "r²SCAN+rVV10": -4.23, "optB88-vdW": -4.04, "RPBE": -2.81}}, "rise_from_the_clean_face_eV": {"rev-vdW-DF2": 0.73, "r²SCAN+rVV10": 0.95, "optB88-vdW": 0.64, "RPBE": 0.73, "range": "0.31 eV, 41% of their mean size (0.31 eV without RPBE)", "signs": "agree"}, "in_rev-vdW-DF2": {"bonded": "Si to 1 Si", "bonded_on_the_clean_face": "Si to 2 Ni; Cl to 1 Ni", "bonds_to_the_slab_Å": {"Si2–Si(l)": [2.37]}, "own_bonds_Å": {"Cl1–Si2": 2.07, "Si2–Cl3": 2.07, "Si2–Cl4": 2.08}, "bader_charge_e": -0.32, "bader_charges_e": {"Cl1": -0.73, "Si2": 1.88, "Cl3": -0.74, "Cl4": -0.74}, "work_function_eV": {"the_layer_alone": 4.84, "with_it": 5.21}, "wavenumbers_cm-1": "32 38 53 98 101 112 171 177 271 473 518 531", "structure_Å": "Cl1 0.00 0.00 5.44; Si2 1.05 0.95 3.93; Cl3 3.06 0.53 4.27; Cl4 0.77 2.99 4.26; Si(l) 0.14 0.31 1.85"}, "run_times": ["a search for a fragment's layers with the learned potential PET-MAD (97 atoms): 3,870 s on 16 vCPUs (AMD EPYC).", "anneals by molecular dynamics, and relaxations with a learned potential, and not DFT (88 atoms): 92 s on one shared H100.", "relaxations with a learned potential, and not DFT, 2 runs (88 to 92 atoms): 1 to 23 s each on one shared H100.", "rev-vdW-DF2 relaxation of a slab in our DFT code, 9 runs (88 to 92 atoms): 44 to 131 s each on 16 vCPUs (AMD EPYC, Intel Xeon).", "rev-vdW-DF2 single point on a slab in our DFT code, with a search for lower electronic states, 4 runs (88 to 92 atoms): 24 to 1,283 s each on 16 vCPUs (AMD EPYC, Intel Xeon).", "a search for a fragment's poses with the learned potential PET-MAD (92 atoms): 548 s on 16 vCPUs (AMD EPYC).", "r²SCAN+rVV10 single point on a slab in our DFT code, with a search for lower electronic states, 2 runs (88 to 92 atoms): 180 to 196 s each on 16 vCPUs (AMD EPYC).", "optB88-vdW single point on a slab in our DFT code, with a search for lower electronic states, 2 runs (88 to 92 atoms): 46 to 107 s each on 16 vCPUs (AMD EPYC, Intel Xeon).", "RPBE single point on a slab in our DFT code, with a search for lower electronic states, 2 runs (88 to 92 atoms): 42 to 132 s each on 16 vCPUs (AMD EPYC, Intel Xeon).", "rev-vdW-DF2 force constants of an adsorbate by finite differences in our DFT code (92 atoms): 468 s on 16 vCPUs (AMD EPYC)."]}